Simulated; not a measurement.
{"formula": "Rb3Ag2CoCl9", "space_group": "P-3m1", "property": "relaxed structure and formation energy", "method": {"name": "r²SCAN+U+rVV10 (U = 2.3 eV on Co)", "program": "dft", "known_error": "On oxides and halides with a U in our tests, it missed measured formation enthalpies by 0.03 eV per atom and volumes by 2% on average. Its competing phases and elements may have used any of our builds. Put on one zero, their energies agreed within 0.13 meV per atom in nine of ten, but about one magnetic run in fifty ended in another state."}, "notes": ["A learned potential took the relaxation's first steps, and DFT finished it. No distortion of lower symmetry was looked for, except any that an order of spins or orbitals brings, so the crystal may be unstable against one.", "The hull is built from a list of measured and predicted phases of these elements, in the same method. Most of those were relaxed by a learned potential and then loosely by DFT, which in a few left the potential's cell as it was.", "The energies of the metals with a U, and of O₂, F₂ and Cl₂, each have a shift that is fitted to measured formation enthalpies.", "The states at the Fermi level are averaged over about 0.1 eV.", "A label such as Rb1 counts that element's sites, in the structure's order.", "The formation energy is relative to bcc Rb, fcc Ag, Co's fitted energy and Cl₂'s fitted energy.", "Our list of phases has no other structure of this formula, so none was compared.", "r²SCAN+U+rVV10 can choose the wrong magnetic order, or give one to a crystal that really has none."], "caution": "Some of these results are doubtful; see the notes after them.", "structure": {"cell": {"a": 7.074, "c": 8.662}, "sites": [["Rb", "1a", 0, 0, 0], ["Rb", "2d", "1/3", "2/3", 0.3363], ["Ag", "2d", "1/3", "2/3", 0.8304], ["Co", "1b", 0, 0, 0.5], ["Cl", "3e", 0.5, 0, 0], ["Cl", "6i", 0.1613, 0.8387, 0.6604]], "relaxed_in": "r²SCAN+U+rVV10 (U = 2.3 eV on Co)", "before_relaxation": {"source": "a calculated one from the Alexandria database", "space_group": "P-3m1", "cell": {"a": 7.183, "c": 8.746}, "sites": [["Rb", "1a", 0, 0, 0], ["Rb", "2d", "1/3", "2/3", 0.3235], ["Ag", "2d", "1/3", "2/3", 0.8237], ["Co", "1b", 0, 0, 0.5], ["Cl", "3e", 0.5, 0, 0], ["Cl", "6i", 0.1518, 0.8482, 0.6515]]}}, "values": {"formation_energy_eV_per_atom": -1.366, "energy_above_hull_meV_per_atom": 22, "band_gap_eV": 0.0, "states_at_fermi_level_per_eV_per_atom": 0.26, "unenhanced_sommerfeld_coefficient_mJ_per_K2_per_mol_of_atoms": 0.6, "density_g_per_cm3": 3.76, "volume_Å3_per_atom": 25.03, "magnetic_order": "antiferromagnetic", "kind_of_order_is_decided_in_this_method": true, "net_moment_μB_per_formula_unit": 0.0, "dimensions_of_bonding": 3, "is_polar": false, "nearest_neighbours_Å": {"Co–Cl": 2.42, "Ag–Cl": 2.52, "Rb–Cl": 3.51}, "neighbours": {"Rb1": "12 Cl at 3.54 Å [RbCl₁₂ cuboctahedron]", "Rb2": "12 Cl (3 at 3.51, 6 at 3.54 and 3 at 3.56 Å) [RbCl₁₂ cuboctahedron]", "Ag": "6 Cl (3 at 2.52 and 3 at 2.57 Å) [AgCl₆ octahedron]", "Co": "6 Cl at 2.42 Å [CoCl₆ octahedron]", "Cl1": "2 Ag at 2.52 Å (180° apart) and 4 Rb (2 at 3.54 and 2 at 3.56 Å)", "Cl2": "1 Co at 2.42 Å, 1 Ag at 2.57 Å (Co–Cl–Ag 180°) and 4 Rb (1 at 3.51 and 3 at 3.54 Å)"}, "lowest_mixture_of_other_formulas": [{"formula": "RbAgCl3", "space_group": "Pm-3m", "share_of_atoms": 0.667, "formation_energy_eV_per_atom": -1.298, "structure_is_from": "the Materials Project"}, {"formula": "RbCoCl3", "space_group": "P6_3/mmc", "share_of_atoms": 0.333, "formation_energy_eV_per_atom": -1.568, "structure_is_from": "the Materials Project"}], "energy_above_that_mixture_meV_per_atom": 22}, "notes_on_the_results": {"notes": ["Through its 6 Cl, Ag shares corners with 3 Ag (Ag–Cl–Ag 180°) and 3 Co. Through its 6 Cl, Co shares corners with 6 Ag. That count leaves out Rb.", "Occupations of the d shells' natural orbitals, out of 1 for each spin, with U = 2.3 eV on Co: Co, majority 1.00 × 3, 0.97 × 2 and minority 0.99 × 2, 0.15 × 2, 0.05.", "The electrons with a U may settle in several states, and this is the lowest that a search found in this cell.", "Its Fermi level lies about 0.5 eV below a gap of about 1.9 eV, with 4 holes between them for every 30 atoms.", "The crystal comes out as a metal with its U, which suits insulators: a U favours moments, and an order of charges or orbitals that would open a gap can be missed."]}, "run_times": {"relaxation_and_ground_state": ["The learned potential PET-OMat, first guess at the structure, which DFT may not use (15 atoms): 9 s on 4 vCPUs (Intel Xeon).", "r²SCAN+U+rVV10 single point, 13 runs: from 14 s (15 atoms, 4×4×4 k-mesh, light settings) to 55 s (15 atoms, 36 k-points, spin-polarised) on 4 vCPUs (Intel Xeon), summing to 7.6 min.", "r²SCAN+U+rVV10 single point, 15 runs (spin-polarised): from 12 s (15 atoms, 36 k-points, light settings) to 4.1 min (60 atoms, 96 k-points) on 16 vCPUs (Intel Xeon), summing to 11 min.", "r²SCAN+U+rVV10 search for the lowest filling of the orbitals, 4 runs (spin-polarised, light settings): from 61 s (30 atoms, 4 k-points) to 12 min (15 atoms, 9 k-points) on 4 vCPUs (Intel Xeon), summing to 27 min.", "r²SCAN+U+rVV10 relaxation, 5 runs (15 atoms, spin-polarised): from 33 s (135 k-points, 6 steps) to 2.1 min (135 k-points, 10 steps) on 16 vCPUs (Intel Xeon), summing to 5.9 min.", "r²SCAN+U+rVV10 single point (15 atoms, 36 k-points, spin-polarised): 2.4 min on 4 vCPUs (Intel Xeon).", "r²SCAN+U+rVV10 single point with band energies (30 atoms, 192 k-points, bands at 57 k-points, spin-polarised): 1.9 min on 16 vCPUs (Intel Xeon).", "Together these used 7.5 vCPU-hours."]}}